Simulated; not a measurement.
{"formula": "In4AsP3", "space_group": "Amm2", "property": "point defect", "of": {"defect": "P vacancy", "site": ["P", "4d", 0, 0.2493, 0.6208]}, "method": {"name": "HSE06 supercell at one k-point, with the atoms held where r²SCAN+rVV10 left them after a search in PBEsol, and corrected for its size", "program": "VASP 6.6.1, with our DFT code for the band gap and the permittivities, and pydefect 0.10.1 for the correction", "known_error": "Seven anion vacancies' levels were 0.5 eV from measured ones on average."}, "notes": ["Charges from +3 to −3 were calculated, in a supercell of 48 atoms whose images lie 11.1 Å apart. There, at one mean-value k-point, away from Γ, VASP relaxed 22 defect structures with PBEsol, and then, with r²SCAN+rVV10, the best at each charge that the defect held. A relaxation stops, often at its first step in the second functional, once it is predicted to gain under 4 meV more in the first or 8 meV in the second, and that gain is counted. One that runs out of steps may have up to 50 meV left. The size correction (after Kumagai and Oba) uses a static permittivity of 13.1 to 13.2 by axis. Of two sites it is on the one that is lowest at a charge of +3, by 0.27 eV in PBEsol. Its other charges were started only there, and on another site its levels may differ.", "VASP then ran HSE06 on six of the defect's structures and on the perfect cell, with the atoms held. Those are the states that were stable in r²SCAN or might become so, and the hybrid hasn't tested any other charge. The valence-band top is the perfect cell's highest level, moved by r²SCAN's step from its k-point to the true top, and the gap of 1.1 eV is HSE06's by our DFT code."], "caution": "Some of these results are doubtful; see the notes after them.", "structure": {"cell": {"a": 4.195, "b": 8.392, "c": 11.87}, "sites": [["In", "2a", 0, 0, 0], ["In", "2a", 0, 0, 0.4955], ["In", "4e", 0.5, 0.2456, 0.2438], ["As", "2b", 0.5, 0, 0.8704], ["P", "2b", 0.5, 0, 0.371], ["P", "4d", 0, 0.2493, 0.6208]], "relaxed_in": "r²SCAN+rVV10", "starting_structure": "a calculated one from the Materials Project"}, "values": {"host_band_gap_eV": 1.1, "stable_charges": [3, 1, -1], "transition_levels": [{"charges": "+3/+1", "above_valence_band_eV": 0.08, "below_conduction_band_eV": 1.02}, {"charges": "+1/-1", "above_valence_band_eV": 0.92, "below_conduction_band_eV": 0.18}]}, "ground_state": {"method": "r²SCAN+rVV10", "program": "our DFT code", "energy_above_hull_meV_per_atom": 4, "magnetic_order": "none"}, "notes_on_the_results": {"notes": ["As the Fermi level rises through the gap, the defect's charge goes from +3 to +1, then −1. (+3/+1) lies 0.08 eV above the valence-band top and 1.02 eV below the conduction-band bottom. It takes more than one electron at once (negative U), and there the charge +2 lies 0.26 eV higher. (+1/−1) lies 0.92 eV above the valence-band top and 0.18 eV below the conduction-band bottom. It takes more than one electron at once (negative U), and there the charge 0 lies 0.16 eV higher.", "Counting from the valence-band top, the study from r²SCAN+rVV10's energies, in the same gap, has (+1/−1) at 0.78 eV.", "At a charge of +3, its 4 nearest In (at first 2.56 Å away) move about 0.55 Å outwards. At a charge of +1, its 4 nearest In (at first 2.56 Å away) move by up to 0.4 Å outwards and 0.5 Å inwards. At a charge of −1, its 4 nearest In (at first 2.56 Å away) move about 0.35 Å inwards.", "That near the valence-band top, and at so high a charge, (+3/+1) may not lie in the gap at all, given the error of the correction for the cell's size.", "The remaining notes are on the crystal's structure and ground state.", "At its size, the gap in r²SCAN+rVV10 is typically 20 to 40% too narrow, by our tests, and can be under half the real one."]}, "run_times": {"this_property": ["Our DFT code, r²SCAN single point, 2 runs (8 atoms): 9 s (54 k-points) and 14 s (225 k-points) on 4 vCPUs (AMD EPYC).", "Our DFT code, r²SCAN single point with band energies (8 atoms, 120 k-points, bands at 124 k-points): 11 s on 16 vCPUs (AMD EPYC).", "Our DFT code, r²SCAN single point with band energies, 2 runs (8 atoms, bands at 4 k-points): 7 s (96 k-points) and 10 s (120 k-points) on 4 vCPUs (AMD EPYC).", "Our DFT code, HSE06 single point with band energies (8 atoms, 105 k-points, bands at 1 k-point): 61 s on 16 vCPUs (AMD EPYC).", "Our DFT code, r²SCAN DFPT Γ-point phonons, permittivity and Born charges with their ground state (8 atoms, 225 k-points, further k-points of its own for the field's response): 78 s on 16 vCPUs (AMD EPYC).", "pydefect, finite-size charge corrections, 30 runs: 2 to 3 s each on 4 vCPUs, summing to 66 s.", "Its runs, timed or not, include those on the perfect crystal, and the semilocal search for the defect's structures."]}}